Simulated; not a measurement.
{"formula": "LiCdP", "space_group": "F-43m", "property": "relaxed structure and ground state", "method": {"name": "BLYP", "program": "dft", "in_general": "The crystal is relaxed with density functional theory in a plane-wave PAW code, using BLYP, a GGA functional, with spin. DFT starts from a learned potential's guess (PET-MAD or PET-OMat) where that lies near the starting structure, and from the starting structure too where the guess goes far. A few collinear magnetic orders are tried wherever a moment survives, and the relaxation keeps the starting symmetry unless such an order lowers it. All this is at 0 K, for perfectly ordered crystals, without zero-point energy, spin–orbit coupling, a Hubbard U or long-range dispersion forces."}, "values": {"volume_Å3_per_atom": 20.3, "density_g_per_cm3": 4.1, "formation_energy_eV_per_atom": -0.54, "band_gap_eV": 0.34, "least_direct_gap_eV": 0.34, "magnetic_order": "none"}, "structure": {"cell": {"a": 6.245}, "sites": [["Li", "4a", 0, 0, 0], ["Cd", "4b", 0.5, 0.5, 0.5], ["P", "4c", 0.25, 0.25, 0.25]], "relaxed_in": "BLYP", "starting_structure": "a calculated one from the Open Quantum Materials Database", "before_relaxation": {"space_group": "F-43m", "cell": {"a": 6.094}, "sites": [["Li", "4a", 0, 0, 0], ["Cd", "4b", 0.5, 0.5, 0.5], ["P", "4c", 0.25, 0.25, 0.25]]}}, "notes_on_the_results": {"notes": ["Relaxed LiCdP: space group F-43m, 3 atoms in the primitive cell, 20.30 Å³ per atom, 4.10 g/cm³", "Neighbours: Li has 4 P at 2.70 Å and 6 Cd at 3.12 Å [LiP₄ tetrahedron]. Cd has 4 P at 2.70 Å and 6 Li at 3.12 Å [CdP₄ tetrahedron]. P has 4 Cd at 2.70 Å and 4 Li at 2.70 Å [PCd₄Li₄ cube].", "Formation energy: −0.540 eV per atom, from bcc Li (space group Im-3m), hcp Cd (space group P6_3/mmc) and black P (space group Cmce; measured enthalpies usually start from red P or else from white P, which lies higher).", "Magnetism: no moments survive from a start with parallel spins.", "Band gap (BLYP): 0.34 eV, direct, at Γ."]}, "run_times": {"this_calculation": ["The learned potential PET-MAD, first guess at the structure, which DFT may not use (3 atoms): 7 s on 4 vCPUs (AMD EPYC).", "BLYP single point, 5 runs (3 atoms): from 3 s (6×6×6 k-mesh, spin-polarised) to 4 s (6×6×6 k-mesh, light settings) on 4 vCPUs (AMD EPYC), summing to 18 s.", "BLYP relaxation (3 atoms, 7×7×7 k-mesh, 5 steps): 5 s on 4 vCPUs (AMD EPYC).", "BLYP single point with band energies, 3 runs (3 atoms, 7×7×7 k-mesh): from 3 s (bands at 72 k-points) to 3 s (bands at 2 k-points) on 4 vCPUs (AMD EPYC), summing to 9 s.", "Together these used 2.6 vCPU-minutes."]}}